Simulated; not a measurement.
{"formula": "SnSiSe3", "space_group": "P2_1/c", "property": "doping limits", "method": {"name": "r²SCAN+rVV10 supercells of the charged native defects, at one k-point, corrected for their size, and set against HSE06's band edges", "program": "VASP 6.6.1, with our DFT code for the band edges and the permittivity, and pydefect 0.10.1 for the correction", "known_error": "Where two crystals' limits differed by 0.75 eV or more, the one with the lower value had reached the higher measured carrier density in 26 of 26 p-type pairs, mostly against three oxides, and 36 of 47 n-type ones, and in wide gaps the limits can be too hopeful by 0.7 eV or more."}, "notes": ["A limit is the Fermi level at which the first of these native defects costs nothing, and says nothing of whether a dopant dissolves or is shallow.", "The remaining notes are on the crystal's structure and ground state.", "The gap in r²SCAN+rVV10 is typically 20 to 30% too narrow, by our tests."], "caution": "Some of these results are doubtful; see the notes after them.", "values": {"host_band_gap_eV": 2.21, "p_type_limit_above_valence_band_eV": 0.26, "n_type_limit_below_conduction_band_eV": 0.8, "growth_for_these_limits": "the best for each doping"}, "structure": {"cell": {"a": 7.502, "b": 10.893, "c": 7.007, "beta": 105.83}, "sites": [["Sn", "4e", 0.1307, 0.0617, 0.2821], ["Si", "4e", 0.3125, 0.7151, 0.4887], ["Se", "4e", 0.0481, 0.6756, 0.9072], ["Se", "4e", 0.23, 0.5156, 0.4224], ["Se", "4e", 0.5102, 0.7237, 0.8065]], "relaxed_in": "r²SCAN+rVV10", "starting_structure": "a calculated one from the Alexandria database"}, "ground_state": {"method": "r²SCAN+rVV10", "program": "our DFT code", "energy_above_hull_meV_per_atom": 10, "magnetic_order": "none"}, "notes_on_the_results": {"notes": ["The limits are from vacancies of Sn, Si and Se; interstitial Sn, Si and Se; the antisites Se on Si, Se on Sn, Si on Sn, Si on Se, Sn on Se and Sn on Si. Net charges are in brackets, with any spin. With its electrons paired, each is taken at its usual charges. Unpaired electrons are tried where one of those states has a level for them. A listed state needn't be the defect's stable one anywhere in the gap, and at a high charge may include carriers that the host traps beside it. The supercell has 60 atoms, and its images lie 10.9 Å apart. There, at one mean-value k-point, away from Γ, VASP relaxed 44 defect structures with PBEsol, and then, with r²SCAN+rVV10, each defect's best at each charge that it held. A relaxation stops, often at its first step in the second functional, once it is predicted to gain under 4 meV more in the first or 8 meV in the second, and that gain is counted. One that runs out of steps may have up to 50 meV left. The size correction (after Kumagai and Oba) uses a static permittivity of 9 to 29 by axis.", "Aligned by the mean electrostatic potential, HSE06's valence-band top lies 0.17 eV below r²SCAN+rVV10's, and its conduction-band bottom 0.19 eV above r²SCAN+rVV10's, whose gap is 1.84 eV with the supercell's settings. These values leave out spin–orbit coupling, which narrows the ground state's gap by 0.04 eV. The chemical potentials are bounded by the crystal's competing phases, calculated in our DFT code with r²SCAN+rVV10 at 0 K. Any lower form of its own formula is ignored. These energies put the crystal 10 meV per atom above its competing phases of other formulas, which is within the functional's error, so it is taken as level with them, which narrows the chemical potentials' range or fixes them.", "p-type limit: 0.26 eV, counted from the valence-band top into the gap. With the Fermi level there, interstitial Sn (2+) costs nothing. By HSE06's edges that is too near the edge to tell whether p-type doping is hindered. This is with chemical potentials, counted from the elements at 0 K, of −0.58 eV for Sn, −0.77 eV for Si and −0.37 eV for Se, in equilibrium with solid SiSe₂ (structure by analogy), solid SnSe from the Materials Project and solid SnSe₂ from the Materials Project.", "In that growth, with the Fermi level at the valence-band top, the formation energies, in the order in which the donors would pin it, are −0.52 eV for interstitial Sn (2+), 0.41 eV for the Se vacancy (2+), 0.70 eV for interstitial Sn (3+, spin 1/2), 1.02 eV for interstitial Sn (4+), 0.92 eV for interstitial Si (2+), 1.06 eV for Si on Sn (2+), 1.54 eV for Se on Sn (2+), 0.79 eV for interstitial Sn (+, spin 1/2), 1.63 eV for Se on Si (2+), 1.27 eV for Si on Sn (+, spin 1/2), 1.63 eV for Se on Sn (+, spin 1/2) and 1.99 eV for interstitial Si (+, spin 1/2). Where a defect costs more at a greater charge, by these energies it never takes that charge with the Fermi level in the gap. Interstitial Sn (2+) has 4 Se at 2.86 to 3.03 Å and 1 Sn at 3.27 Å.", "n-type limit: 0.80 eV, counted from the conduction-band bottom into the gap. With the Fermi level there, the Sn vacancy (2−) costs nothing. This is with chemical potentials, counted from the elements at 0 K, of −0.20 eV for Sn, 0.00 eV for Si and −0.76 eV for Se, in equilibrium with elemental Si, solid SiSe₂ (structure by analogy) and solid SnSe from the Materials Project. The limit depends on how stable solid SiSe₂ really is, for which only a predicted structure was used.", "In that growth, with the Fermi level at the conduction-band bottom, the formation energies, in the order in which the acceptors would pin it, are −1.61 eV for the Sn vacancy (2−), −2.32 eV for the Si vacancy (4−), −0.92 eV for interstitial Se (2−), −0.69 eV for Sn on Si (2−), −1.01 eV for the Si vacancy (3−, spin 1/2), −0.40 eV for Sn on Se (2−), −0.38 eV for Si on Se (2−), −0.27 eV for the Se vacancy (2−), 0.12 eV for Sn on Si (−, spin 1/2), 0.13 eV for the Sn vacancy (−, spin 1/2), 0.53 eV for interstitial Se (−, spin 1/2), 0.67 eV for Sn on Se (−, spin 1/2), 0.72 eV for Si on Se (−, spin 1/2) and 0.86 eV for the Se vacancy (−, spin 1/2). Around the Sn vacancy (2−), its 5 nearest Se (at first 2.74 to 3.28 Å away) move by up to 0.1 Å outwards and 0.1 Å inwards.", "Interstitial Si (4+), interstitial Si (3+), Se on Si (3+) and Se on Si (+) are left out, since each doesn't hold that charge here, and takes electrons from the valence band or from distant atoms. Whether a defect holds a charge was tested only in PBEsol or r²SCAN, so a state that is left out might be held with the Fermi level between r²SCAN's band edge and HSE06's. A hole or an electron in a wide orbital that is made of a band's own states is taken to move with that band's edge from r²SCAN to HSE06. The formation energies above include that change, which is 0.35 eV for interstitial Sn (4+), 0.17 eV for interstitial Sn (3+, spin 1/2) and 0.17 eV for Se on Sn (+, spin 1/2)."]}, "run_times": {"this_property": ["Our DFT code, r²SCAN single point (20 atoms, 20 k-points): 14 s on 4 vCPUs (AMD EPYC).", "Our DFT code, r²SCAN single point (20 atoms, 90 k-points): 15 s on 16 vCPUs (AMD EPYC).", "Our DFT code, r²SCAN single point with band energies, 6 runs (20 atoms): from 10 s (20 k-points, bands at 15 k-points) to 21 s (20 k-points, bands at 62 k-points) on 16 vCPUs, summing to 86 s.", "Our DFT code, r²SCAN single point with band energies (20 atoms, 20 k-points, bands at 4 k-points): 18 s on 4 vCPUs (AMD EPYC).", "Our DFT code, HSE06 single point with band energies (20 atoms, 20 k-points, bands at 4 k-points): 3.2 min on 32 vCPUs (Intel Xeon).", "Our DFT code, r²SCAN DFPT Γ-point phonons, permittivity and Born charges with their ground state (20 atoms, 36 k-points, further k-points of its own for the field's response): 4.3 min on 16 vCPUs (Intel Xeon).", "pydefect, finite-size charge corrections, 70 runs: 2 to 4 s each on 4 vCPUs, summing to 2.8 min.", "Its runs, timed or not, include those on the perfect crystal, and any on an element, but not those behind its hull of competing phases."]}}